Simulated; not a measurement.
{"formula": "CuBr", "space_group": "F-43m", "property": "an insulator's quasiparticle gap, as photoemission measures it", "method": {"name": "G₀W₀, starting from the crystal as relaxed in r²SCAN", "program": "dft", "settings": {"start": "PBE"}, "as_run": ["G₀W₀ from PBE, by the DFT code, on the structure that r²SCAN relaxed in the DFT code, with the screening's full dependence on frequency and without spin–orbit coupling or phonons."], "by_quantity": ["band gap, least direct gap: G₀W₀ from PBE"], "in_general": "One step of many-body perturbation theory corrects a starting functional's band edges for screened exchange and correlation. Excitons, phonons and spin–orbit coupling, which usually lower absorption edges, are left out. Started from r²SCAN it averaged 0.1 eV above 24 simple solids' measured gaps, and started from HSE06 0.3, scattering by 0.2. Those tests extrapolated the basis, where this calculation takes the DFT code's correction for it, and their errors needn't hold where compact d or f levels form a band edge. The DFT code calculates the quasiparticle levels. Our own scripts extrapolate them in k-points, apply the DFT code's correction for the incomplete basis, interpolate the corrections onto the crystal's denser bands, and for heavy atoms may estimate spin–orbit coupling from its effect in r²SCAN.", "caveats": ["One step of GW depends on its start. From PBE it usually leaves gaps too narrow, most with shallow filled d levels, or where it more than doubles PBE's gap."]}, "notes": ["G₀W₀ from PBE, by the DFT code, on the structure that r²SCAN relaxed in the DFT code, with the screening's full dependence on frequency and without spin–orbit coupling or phonons."], "caution": "Some of these results are doubtful; see the notes after them.", "structure": {"cell": {"a": 5.656}, "sites": [["Cu", "4a", 0, 0, 0], ["Br", "4c", 0.25, 0.25, 0.25]], "relaxed_in": "r²SCAN", "starting_structure": "a measured one from the Crystallography Open Database"}, "values": {"band_gap_by_G₀W₀_from_PBE_in_eV": 2.27, "least_direct_gap_by_G₀W₀_from_PBE_in_eV": 2.27, "excess_of_the_least_direct_gap_over_the_band_gap_by_G₀W₀_from_PBE_in_eV": 0}, "notes_on_the_results": {"notes": ["Band gap by G₀W₀: 2.27 eV, direct, at Γ.", "In PBE, G₀W₀'s two edge states lie 0.49 eV apart. With bare exact exchange in place of PBE's exchange and correlation they would lie 11.6 eV apart, so screening takes back 9.3 eV. The quasiparticles' weights Z are 0.69 at the top and 0.78 at the bottom.", "Convergence: 1728 k-points, with the screening and the empty bands cut off at 100 eV, give an unconverged 1.53 eV between the final edge states. Extrapolating the mesh, from 729 and 1728 points, changes that by +0.04 eV. The DFT code's own correction for the incomplete basis, taken from two further runs on that finer mesh, one without it and one with it and with the program's own choice of bands and screening cutoff, changes those states' separation by +0.70 eV. The numerical error is about ±0.28 eV, mostly from the basis. That error's share from the basis isn't measured for this crystal, but is taken as 40% of the correction, and at least 0.25 eV.", "The compact d levels of Cu converge very slowly with the basis in GW, so where they form a band edge, the gap rests on the DFT code's correction for that basis, and may be off by a few tenths of an eV. Spin–orbit coupling narrows r²SCAN's gap by 0.03 eV."], "on_the_method": {"caveats": ["The compact d levels of Cu converge very slowly with the basis in GW, so where they form a band edge, the gap rests on the DFT code's correction for that basis, and may be off by a few tenths of an eV.", "The numerical error is about ±0.28 eV, mostly from the basis. That error's share from the basis isn't measured for this crystal, but is taken as 40% of the correction, and at least 0.25 eV."], "uncertainty_of_the_calculation": {"band gap": "0.28 eV"}}}, "run_times": {"this_calculation": ["G₀W₀@PBE quasiparticle energies with their ground state, 3 runs (2 atoms, 116 bands, 100 eV screening cutoff): from 9 s (5×5×5 k-mesh) to 3.5 min (7×7×7 k-mesh) on 4 vCPUs, summing to 6.4 min.", "G₀W₀@PBE quasiparticle energies with their ground state (2 atoms, 12×12×12 k-mesh, 116 bands, 100 eV screening cutoff): 18 min on 16 vCPUs (Intel Xeon).", "r²SCAN single point with band energies, 3 runs (2 atoms, 8×8×8 k-mesh): from 2 s (bands at 53 k-points) to 4 s (bands at 1 k-point) on 4 vCPUs, summing to 8 s.", "G₀W₀@PBE quasiparticle energies without the basis correction, with their ground state (2 atoms, 12×12×12 k-mesh, 116 bands, 100 eV screening cutoff): 2.7 min on 16 vCPUs (Intel Xeon).", "G₀W₀@PBE quasiparticle energies with the basis correction, with their ground state (2 atoms, 12×12×12 k-mesh, 82 bands, 100 eV screening cutoff): 2.6 min on 16 vCPUs (Intel Xeon).", "r²SCAN+SOC single point with band energies (2 atoms, 7×7×7 k-mesh, with a search for the band edges over many further k-points): 20 s on 4 vCPUs (Intel Xeon).", "Together these used 6.6 vCPU-hours."]}}